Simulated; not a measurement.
{"formula": "ScIBr", "space_group": "P2_1/m", "property": "effective masses", "method": {"name": "r²SCAN+rVV10 without spin–orbit coupling or phonons, as the bare bands' conductivity masses, averaged over each edge's carriers at 300 K", "program": "The DFT code and BoltzTraP2 26.3.1", "known_error": "We have no test on magnets, whose masses depend strongly on the functional."}, "notes": ["The layers lie in the ab plane.", "A carrier's mass is the harmonic mean over directions.", "The distance to the next band is the least at one k-point, among the states within 0.1 eV of the edge.", "The moments are held in their order, which a real crystal may have lost at 300 K. Another order, even of nearly the same energy, can halve or double a heavy mass.", "Values are capped at 50 mₑ. A heavier mass is only rough, and the interpolation's noise can make it far too light.", "The remaining notes are on the crystal's structure and ground state.", "Without a U, the gap in r²SCAN+rVV10 of a compound with moments on an open d shell can be several times too narrow.", "r²SCAN+rVV10 can choose the wrong magnetic order, or give one to a crystal that really has none."], "structure": {"cell": {"a": 6.606, "b": 3.873, "c": 7.318, "beta": 95.76}, "sites": [["Sc", "2e", 0.2122, 0.25, 0.002], ["I", "2e", 0.8752, 0.25, 0.7141], ["Br", "2e", 0.6084, 0.25, 0.1976]], "relaxed_in": "r²SCAN+rVV10", "starting_structure": "a calculated one from the Alexandria database"}, "values": {"electron_mass_mₑ": 2.4, "electron_masses_by_direction_mₑ": {"along b": 0.82, "at 12° from a": 47, "at 12° from the normal to the ab plane": "over 50"}, "electron_mass_within_layers_mₑ": 1.6, "electron_density_of_states_mass_mₑ": 6.9, "effective_density_of_conduction_states_at_300_K_per_cm3": 4.5e+20, "distance_to_the_next_conduction_band_of_its_spin_eV": 0.06, "hole_mass_mₑ": 1.7, "hole_masses_by_direction_mₑ": {"along b": 0.59, "at 17° from a": 17, "at 17° from the normal to the ab plane": 31}, "hole_mass_within_layers_mₑ": 1.1, "hole_density_of_states_mass_mₑ": 5.5, "effective_density_of_valence_states_at_300_K_per_cm3": 3.3e+20, "distance_to_the_next_valence_band_of_its_spin_eV": 0.0}, "ground_state": {"method": "r²SCAN+rVV10", "program": "dft", "energy_above_hull_meV_per_atom": 8, "magnetic_order": "antiferromagnetic"}, "notes_on_the_results": {"notes": ["Electrons: 0.82 mₑ along b, 47.4 at 12° from a and 100 at 12° from the normal to the ab plane, with a harmonic mean of 2.40. Within the layers the mass runs from 0.82 mₑ along b to 48.6 along a, with a harmonic mean of 1.62. Their density-of-states mass, with all bands and valleys, is 6.90 mₑ. At the edge's own wavevector, the next band of its spin lies 0.40 eV higher. Among the states within 0.1 eV of the edge, that vertical distance falls to about 0.06 eV.", "The magnetic cell is twice as large as the crystal's primitive cell. That folds the bands, so the next band can be the same one, brought from another wavevector."]}, "run_times": {"this_property": ["r²SCAN+rVV10 single point with band energies, 6 runs (12 atoms, 108 k-points, spin-polarised): from 13 s (bands at 1 k-point) to 74 s (bands at 320 k-points) on 16 vCPUs, summing to 3.3 min.", "BoltzTraP2, band interpolation and Boltzmann transport (12 atoms, 10 bands, 475 irreducible k-points): 6 s on 4 vCPUs (AMD EPYC).", "Together these used 53 vCPU-minutes."]}}